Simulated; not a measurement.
{"material": "amorphous Hf₄₄La₃₇Al₁₉ oxide", "family": "amorphous high-κ oxides", "design": {"base": "Hf", "second": "Al", "second_percent": 19, "third": "La", "third_percent": 37, "fourth": null, "fourth_percent": 0, "nitrogen": 0}, "nominal_atomic_percent": {"Al": 6.99, "Hf": 16.18, "La": 13.6, "O": 63.24}, "method": "One cell of this glass, which learned potentials quenched from the melt and DFT then relaxed. One cell's values scatter about the glass's. Springs kept the hot anions from pairing. So fast a quench leaves more disorder than a real glass has, and the composition may really crystallise or unmix. VASP then calculated the cells in r²SCAN+rVV10 at one k-point, without spin. A cell counts as relaxed if no force is over 0.15 eV/Å. A learned potential proposes how the ions follow a strain or a field, and directions in which it slides are pinned. That can leave one cell's modulus a fifth too high. The moduli are Voigt's averages, an upper bound. Neighbours are counted within 1.32 times the cation's usual distance to its three nearest anions, and their means are over the cations. The mean bond length averages each kind of bond's median. The formation energy is from the elements' crystals and molecules, whose runs had their own cutoff and k-meshes, with no correction. The electrons' responses are plain r²SCAN's. The spectrum is of independent electrons on a finer mesh, with the empty bands raised by HSE06's shift. Tauc's line is fitted where α is 30,000 to 200,000 per cm, and no gap is given where it ends well below the cells' lowest transitions. The index is at 633 nm, from ε∞ in a finite field, with that spectrum's dispersion.", "check_against_measurements": {"summary": "Against measurements on dense films and bulk glasses of oxides and oxynitrides, this method's mean error, and its root-mean-square error in a change, were: density 1% low and 5% (45 cases); Young's modulus 18% low and 21% (29 cases); index 1% high and 3% (34 cases); dielectric constant κ 3% low and 37% (76 cases); Tauc gap 13% low and 23% (31 cases, and 1 with no value). Over amorphous materials of all sorts, they were 1% high and 2% for 50 bond lengths, and 1% high and 13% for 53 coordination numbers. No formation energy or thermal conductivity was compared.", "properties": {"density": {"bar": "met", "least_change_taken_as_resolved": "12%"}, "Young's modulus": {"bar": "missed, with an error in a change of 21% (23% among films), against a bar of 11% and 64% for predicting no change", "least_change_taken_as_resolved": "26%"}, "refractive index": {"bar": "missed, with an error in a change of 4.1% among films, against a bar of 3.5% and 19% for predicting no change", "least_change_taken_as_resolved": "7%"}, "dielectric constant κ": {"bar": "missed, with an error in a change of 37% (45% among films), against a bar of 15% and 90% for predicting no change", "least_change_taken_as_resolved": "57%"}, "Tauc gap": {"bar": "missed, with an error in a change of 23%, against a bar of 9% and 39% for predicting no change", "least_change_taken_as_resolved": "26%"}, "mean bond length": {"bar": "missed, with an error in a change of 2.7% among films, against a bar of 2% and 22% for predicting no change", "least_change_taken_as_resolved": "4%"}, "mean coordination number": {"bar": "missed, with an error in a change of 13% (15% among films), against a bar of 10% and 69% for predicting no change", "least_change_taken_as_resolved": "17%"}}}, "known_limit": "In the comparison with measurements, five of nine films with much La or Zr had a calculated κ of 1.6 to 1.8 times the measured one, though two of LaLuO₃ had a third too little. So a rise in κ that comes from adding either may not be real.", "atoms_in_the_cell": {"Al": 6, "Hf": 16, "La": 14, "O": 62}, "density_g_per_cm3": 7.282, "youngs_modulus_gpa": 103.754, "mean_coordination": 6.083, "mean_bond_length_angstrom": 2.224, "formation_energy_ev_per_atom": -3.687, "bulk_modulus_gpa": 111.226, "shear_modulus_gpa": 38.584, "failures": [], "structure_from_the_learned_potential": {"cubic_cell_side_angstrom": 11.109, "positions_angstrom": {"Al": [[2.775, 5.248, 1.606], [3.679, 4.085, 7.529], [6.109, 4.518, 1.51], [5.864, 2.077, 0.005], [8.899, 7.211, 9.574], [0.115, 9.078, 8.598]], "Hf": [[6.241, 6.578, 6.137], [11.079, 1.275, 9.751], [1.805, 3.896, 4.332], [0.117, 1.687, 2.126], [3.786, 2.01, 2.479], [2.433, 2.974, 10.659], [0.854, 6.477, 10.418], [6.14, 8.898, 8.411], [0.715, 4.403, 7.928], [4.577, 6.878, 3.363], [2.611, 10.047, 2.624], [8.036, 10.441, 6.134], [6.674, 4.62, 8.693], [9.994, 7.137, 6.245], [0.957, 7.107, 3.264], [5.782, 1.197, 7.843]], "La": [[3.076, 10.11, 9.473], [2.66, 7.305, 6.564], [5.678, 3.472, 5.071], [4.85, 10.222, 5.173], [5.671, 9.975, 1.094], [8.975, 2.815, 6.79], [8.199, 11.034, 10.29], [8.031, 8.275, 3.353], [0.32, 10.595, 5.16], [4.213, 6.639, 9.922], [9.129, 4.868, 3.568], [10.494, 9.218, 1.021], [9.207, 4.024, 0.021], [8.036, 1.229, 3.117]], "O": [[7.288, 10.297, 4.232], [7.159, 2.688, 8.333], [4.638, 5.653, 1.489], [8.065, 3.089, 4.608], [10.342, 5.121, 6.68], [3.283, 9.766, 0.756], [6.037, 5.72, 4.211], [2.949, 8.094, 3.194], [0.747, 9.287, 2.896], [2.838, 5.613, 3.454], [8.226, 5.577, 9.513], [6.484, 3.742, 10.98], [1.799, 6.241, 8.551], [10.063, 7.704, 8.212], [7.702, 5.194, 1.789], [2.628, 10.412, 4.7], [9.469, 0.687, 6.03], [1.246, 9.401, 7.33], [8.218, 9.598, 1.349], [5.782, 8.247, 2.594], [7.356, 10.708, 8.066], [0.528, 2.723, 0.145], [10.981, 4.886, 9.717], [1.464, 6.598, 1.304], [2.013, 1.087, 9.799], [0.33, 5.179, 3.705], [4.518, 0.105, 2.885], [5.713, 0.84, 9.864], [6.19, 6.784, 8.258], [7.841, 8.595, 9.57], [8.314, 6.659, 5.287], [2.394, 3.531, 1.95], [0.585, 2.386, 4.062], [10.398, 10.541, 9.126], [11.027, 2.549, 8.034], [2.027, 0.872, 2.173], [4.47, 5.369, 6.482], [0.61, 7.451, 5.285], [1.081, 8.524, 10.021], [4.667, 7.739, 5.246], [5.214, 8.914, 10.219], [2.562, 5.068, 10.909], [3.524, 2.734, 4.308], [6.915, 1.072, 1.018], [6.756, 8.662, 6.43], [2.073, 4.363, 6.309], [4.132, 2.22, 0.409], [9.185, 2.0, 9.989], [9.579, 2.92, 2.095], [7.09, 4.744, 6.742], [10.08, 7.325, 2.789], [4.754, 10.534, 7.633], [5.605, 3.129, 2.538], [4.552, 2.598, 7.105], [9.512, 9.096, 5.627], [10.66, 0.365, 0.5], [6.531, 0.971, 5.94], [4.712, 4.617, 9.012], [10.058, 7.11, 10.905], [3.935, 8.136, 8.216], [10.155, 0.32, 3.13], [2.424, 3.523, 8.724]]}}, "structure_relaxed_by_dft": {"cubic_cell_side_angstrom": 11.074, "positions_angstrom": {"Al": [[2.743, 5.23, 1.607], [3.651, 4.068, 7.504], [6.092, 4.519, 1.514], [5.852, 2.086, 11.064], [8.877, 7.191, 9.569], [0.124, 9.052, 8.555]], "Hf": [[6.251, 6.553, 6.125], [11.058, 1.288, 9.665], [1.788, 3.875, 4.322], [0.123, 1.682, 2.076], [3.776, 2.017, 2.471], [2.429, 2.966, 10.625], [0.844, 6.47, 10.387], [6.119, 8.86, 8.393], [0.706, 4.406, 7.898], [4.547, 6.833, 3.365], [2.629, 10.02, 2.625], [8.017, 10.384, 6.111], [6.634, 4.623, 8.68], [9.969, 7.108, 6.242], [0.957, 7.097, 3.271], [5.747, 1.186, 7.82]], "La": [[3.074, 10.077, 9.461], [2.661, 7.297, 6.542], [5.665, 3.447, 5.07], [4.838, 10.182, 5.165], [5.684, 9.969, 1.087], [8.928, 2.81, 6.812], [8.198, 11.022, 10.241], [7.952, 8.172, 3.306], [0.324, 10.626, 5.141], [4.191, 6.612, 9.927], [9.093, 4.828, 3.583], [10.47, 9.213, 1.06], [9.171, 4.003, 0.023], [8.028, 1.191, 3.138]], "O": [[7.273, 10.219, 4.211], [7.088, 2.678, 8.32], [4.605, 5.623, 1.486], [8.035, 3.059, 4.603], [10.288, 5.08, 6.643], [3.269, 9.724, 0.757], [6.036, 5.704, 4.194], [2.936, 8.073, 3.253], [0.766, 9.26, 2.905], [2.819, 5.587, 3.447], [8.2, 5.564, 9.497], [6.464, 3.757, 10.942], [1.791, 6.225, 8.521], [10.051, 7.66, 8.21], [7.676, 5.221, 1.792], [2.624, 10.421, 4.693], [9.399, 0.714, 5.926], [1.276, 9.352, 7.299], [8.175, 9.571, 1.35], [5.718, 8.196, 2.537], [7.328, 10.696, 8.032], [0.512, 2.714, 0.127], [10.932, 4.878, 9.687], [1.463, 6.586, 1.312], [2.018, 1.088, 9.764], [0.321, 5.144, 3.659], [4.515, 0.116, 2.871], [5.659, 0.823, 9.843], [6.181, 6.748, 8.243], [7.833, 8.583, 9.537], [8.292, 6.648, 5.281], [2.356, 3.512, 1.951], [0.6, 2.338, 4.041], [10.374, 10.533, 9.025], [11.021, 2.533, 7.955], [2.029, 0.865, 2.13], [4.479, 5.331, 6.463], [0.621, 7.37, 5.288], [1.074, 8.518, 9.994], [4.683, 7.709, 5.24], [5.219, 8.893, 10.209], [2.533, 5.053, 10.879], [3.512, 2.739, 4.296], [6.923, 1.103, 1.0], [6.759, 8.626, 6.423], [2.069, 4.379, 6.29], [4.134, 2.249, 0.413], [9.161, 2.027, 9.862], [9.546, 2.905, 2.099], [7.098, 4.723, 6.732], [10.053, 7.339, 2.814], [4.732, 10.478, 7.609], [5.595, 3.126, 2.54], [4.504, 2.57, 7.086], [9.524, 9.075, 5.682], [10.569, 0.382, 0.444], [6.47, 0.95, 5.9], [4.669, 4.595, 9.002], [10.028, 7.1, 10.902], [3.958, 8.094, 8.205], [10.152, 0.28, 3.065], [2.4, 3.512, 8.697]]}}, "run_times": ["melt and quench on the learned potential PET-MAD-S 1.6 (with VASP's single points, to correct its pressure), 6 runs (98 to 103 atoms): 3,950 to 6,711 s each on 4 vCPUs (AMD EPYC, Intel Xeon).", "r²SCAN+rVV10 relaxation in VASP, 6 runs (98 to 103 atoms): 495 to 1,494 s each on 16 vCPUs (AMD EPYC, Intel Xeon).", "r²SCAN response to a field in VASP, 4 runs (98 atoms): 2,102 to 3,294 s each on 16 vCPUs (AMD EPYC).", "r²SCAN+rVV10 force constants in VASP, 4 runs (98 atoms): 948 to 1,535 s each on 16 vCPUs (AMD EPYC, Intel Xeon).", "r²SCAN+rVV10 elastic constants in VASP, 6 runs (98 to 103 atoms): 1,423 to 3,189 s each on 16 vCPUs (AMD EPYC, Intel Xeon).", "HSE06 levels in VASP, 4 runs (98 atoms): 256 to 419 s each on 16 vCPUs (AMD EPYC, Intel Xeon).", "r²SCAN optical spectrum in VASP, 4 runs (98 atoms): 607 to 1,247 s each on 16 vCPUs (AMD EPYC, Intel Xeon)."]}